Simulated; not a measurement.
{"formula": "Ba3Sc2O5Br2", "space_group": "I4/mmm", "property": "band gap", "method": {"name": "HSE06, without phonons or spin–orbit coupling, but for the values that name the coupling", "program": "dft", "known_error": "In our tests on crystals other than halides to which it gave 4 to 6 eV, HSE06 missed 14 measured band gaps by 0.4 eV on average, nearly always too narrow, and 28 edges of absorption by as much, either way."}, "notes": ["Coordinates of k are in the reciprocal axes of the conventional cell."], "caution": "The crystal's structure or ground state is in some doubt; see the notes after the results.", "structure": {"cell": {"a": 4.222, "c": 25.438}, "sites": [["Ba", "2a", 0, 0, 0], ["Ba", "4e", 0, 0, 0.1527], ["Sc", "4e", 0, 0, 0.4228], ["O", "2b", 0, 0, 0.5], ["O", "8g", 0, 0.5, 0.0869], ["Br", "4e", 0, 0, 0.2963]], "relaxed_in": "r²SCAN+rVV10", "starting_structure": "a calculated one, made by putting other elements into a structure from the Materials Project or the Crystallography Open Database and relaxing it with the learned potential PET-OMat"}, "values": {"band_gap_eV": 5.24, "gap_type": "indirect", "valence_top_at": "zone-boundary point k = (0.5, 0.5, 0.5)", "conduction_bottom_at": "zone-boundary point k = (0, 0, 1)", "least_direct_gap_eV": 5.47, "least_direct_gap_at": "zone-boundary point k = (0, 0, 1)", "band_gap_with_spin_orbit_eV": 5.23}, "ground_state": {"method": "r²SCAN+rVV10", "program": "dft", "energy_above_hull_meV_per_atom": 0, "band_gap_eV": 4.29, "magnetic_order": "none"}, "notes_on_the_results": {"notes": ["The gap with spin–orbit coupling is HSE06's, less the 0.01 eV that the coupling takes from the gap in r²SCAN on this structure.", "The remaining notes are on the crystal's structure and ground state.", "The crystal's strongest bonds, judged by their lengths, formed layers before its relaxation, and now form a three-dimensional network."]}, "run_times": {"this_property": ["HSE06 single point with band energies (12 atoms, 25 k-points, bands at 5 k-points): 11 s on 16 vCPUs (AMD EPYC).", "r²SCAN single point, 2 runs (12 atoms): 10 s (49 k-points) and 18 s (243 k-points) on 4 vCPUs (Intel Xeon).", "r²SCAN single point with band energies, 2 runs (12 atoms, 49 k-points): 10 s (bands at 11 k-points) and 21 s (bands at 45 k-points) on 4 vCPUs (Intel Xeon).", "r²SCAN+SOC single point with band energies (12 atoms, 49 k-points, with a search for the band edges over many further k-points): 14 s on 16 vCPUs (AMD EPYC).", "Together these used 11 vCPU-minutes.", "Of these, the runs added for a study of the band edges with spin–orbit coupling (methods run: r²SCAN, r²SCAN+SOC) used 7.7 vCPU-minutes.", "A calculation may also rest on runs that weren't added for it."]}}